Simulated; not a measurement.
{"formula": "K2ZnGeF6", "space_group": "R-3", "property": "effective masses", "method": {"name": "r²SCAN without spin–orbit coupling or phonons, as the bare bands' conductivity masses, averaged over each edge's carriers at 300 K", "program": "The DFT code and BoltzTraP2 26.3.1", "known_error": "In our tests against HSE06 with spin–orbit coupling, r²SCAN's mean masses were 8% off for the electrons of 12 semiconductors and 13% off for the holes of nine, which were mostly too light."}, "notes": ["A carrier's mass is the harmonic mean over directions.", "The distance to the next band is the least at one k-point, among the states within 0.1 eV of the edge.", "Coordinates of k are in the reciprocal axes of the conventional cell.", "The remaining notes are on the crystal's structure and ground state.", "The gap of a halide in r²SCAN is typically 25 to 35% too narrow, by our tests."], "structure": {"cell": {"a": 5.976, "c": 14.422}, "sites": [["K", "6c", 0, 0, 0.249], ["Zn", "3a", 0, 0, 0], ["Ge", "3b", 0, 0, 0.5], ["F", "18f", 0.0158, 0.465, 0.7471]], "relaxed_in": "r²SCAN", "starting_structure": "a calculated one from the Alexandria database"}, "values": {"electron_mass_mₑ": 0.75, "electron_masses_by_direction_mₑ": {"in the ab plane": 0.67, "along c": 0.98}, "electron_density_of_states_mass_mₑ": 0.85, "effective_density_of_conduction_states_at_300_K_per_cm3": 2e+19, "conduction_bottom_at": "zone-boundary point k = (0, 0, 1.5)", "distance_to_the_next_conduction_band_eV": 1.59, "hole_mass_mₑ": 1.1, "hole_masses_by_direction_mₑ": {"in the ab plane": 1.1, "along c": 1.2}, "hole_density_of_states_mass_mₑ": 3.4, "effective_density_of_valence_states_at_300_K_per_cm3": 1.6e+20, "valence_top_at": "zone-boundary point k = (0, 0.5, 1)", "distance_to_the_next_valence_band_eV": 2.35}, "ground_state": {"method": "r²SCAN", "program": "dft", "energy_above_hull_meV_per_atom": 151, "magnetic_order": "none"}, "run_times": {"this_property": ["r²SCAN single point with band energies, 2 runs (10 atoms, 4×4×4 k-mesh): 13 s (bands at 71 k-points) and 15 s (bands at 60 k-points) on 4 vCPUs (Intel Xeon).", "r²SCAN single point with band energies, 4 runs (10 atoms, 4×4×4 k-mesh): from 6 s (bands at 264 k-points) to 8 s (bands at 320 k-points) on 16 vCPUs (Intel Xeon), summing to 29 s.", "BoltzTraP2, band interpolation and Boltzmann transport (10 atoms, 2 bands, 650 irreducible k-points): 29 s on 4 vCPUs (Intel Xeon).", "Together these used 12 vCPU-minutes."]}}